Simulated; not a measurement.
{"formula": "Al2Se3", "space_group": "Pnma", "property": "refractive index and optical absorption", "method": {"name": "r²SCAN by independent particles, moved to HSE06's gap, without excitons, local fields, phonons or spin–orbit coupling", "program": "dft", "known_error": "In our tests on 54 crystals with direct gaps over 1.2 eV, it missed the refractive index measured below the gap by 3% on average, while Abbe numbers were about a quarter too high, and absorption near the edge was often only half the measured."}, "notes": ["The onsets share the error of HSE06's gap. In our tests on 150 semiconductors to which it gave 1 to 4 eV, HSE06 missed the measured gap by 0.3 eV on average, and was up to about 1 eV too narrow in ionic ones.", "The remaining notes are on the crystal's structure and ground state.", "The gap in r²SCAN is typically 20 to 30% too narrow, by our tests."], "caution": "Some of these results are doubtful; see the notes after them.", "structure": {"cell": {"a": 10.328, "b": 3.742, "c": 12.543}, "sites": [["Al", "4c", 0.1016, 0.25, 0.1128], ["Al", "4c", 0.2658, 0.25, 0.794], ["Se", "4c", 0.0748, 0.25, 0.9032], ["Se", "4c", 0.0935, 0.25, 0.3204], ["Se", "4c", 0.2336, 0.25, 0.6064]], "relaxed_in": "r²SCAN", "starting_structure": "a guess, made by putting other elements into another crystal's structure, and relaxing or resizing it with learned potentials"}, "values": {"refractive_index_at_long_wavelengths": 2.43, "electronic_permittivity": 5.88, "refractive_index_at_589_nm": 2.55, "refractive_index_at_589_nm_by_polarisation": {"along a": 2.55, "along b": 2.56, "along c": 2.55}, "birefringence_at_long_wavelengths": 0.017, "birefringence_at_589_nm": 0.017, "abbe_number": 15, "onset_of_direct_absorption_at_1_per_μm_eV": 3.5, "onset_above_band_gap_eV": 0.34, "onset_of_direct_absorption_at_10_per_μm_eV": 3.87, "direct_absorption_at_589_nm_per_μm": 0, "efficiency_of_an_ideal_solar_cell_0.5_μm_thick_by_direct_absorption_percent": 1.2}, "ground_state": {"method": "r²SCAN", "program": "dft", "energy_above_hull_meV_per_atom": 0, "magnetic_order": "none"}, "notes_on_the_results": {"notes": ["Every transition is moved up by 0.34 eV, which makes the least direct gap 3.20 eV, as in HSE06. The band gap in HSE06 is 3.16 eV, and without phonons nothing is absorbed between the two.", "The transition across r²SCAN's least direct gap, at Γ, is forbidden or nearly so: its Kane energy 2|p|²/m is under 0.01 eV. The first transition at that point whose mean Kane energy is 1 eV or more lies 0.28 eV higher.", "Direct absorption that is under 1 per μm, but can still matter in a thick piece, begins at the least direct gap of 3.20 eV.", "The polarisations' onsets lie close together: their spread, from where one reaches 1 per μm to where all do, is 0.07 eV.", "Up to 10 eV, the mean ε₂, smoothed by 0.1 eV, has a peak of 12 at 6.0 eV.", "Sunlight (AM1.5G) offers 1.2 mA/cm² above the band gap of 3.16 eV, of which a film 500 nm thick on a mirror, with no reflection at its front, absorbs 0.5. With only the radiative loss of a perfect absorber with that gap, a film's efficiency would be 1.2%.", "Spin–orbit coupling, which is left out, narrows the band gap by 0.06 eV, and may move the onsets by as much."]}, "run_times": {"this_property": ["HSE06 single point with band energies (20 atoms, 24 k-points, bands at 6 k-points): 27 s on 32 vCPUs (Intel Xeon).", "r²SCAN single point with independent-particle optics (20 atoms, 40 k-points, 20-point k-mesh for the optics, 197 bands, k·p interpolation between the k-points): 2.2 min on 4 vCPUs (Intel Xeon).", "r²SCAN single point with independent-particle optics (20 atoms, 40 k-points, 1 k-point for the optics, 40 empty bands): 41 s on 4 vCPUs (Intel Xeon).", "Together these used 26 vCPU-minutes."]}}